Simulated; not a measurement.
{"formula": "K2MoO2S2", "space_group": "C2/c", "property": "large polarons", "method": {"name": "r²SCAN+rVV10, by Fröhlich's model and Feynman's solution of it, from the band masses, the Born charges and the vibrations at Γ, with the response to a field in r²SCAN", "program": "dft", "known_error": "In our tests on six simple semiconductors and halides, the electrons' coupling lay within 20% of the value that follows from measurements in five (listed by Devreese, arXiv:cond-mat/0004497) and was half of it in CuCl (whose measured phonon we took from memory), and holes, edges of d or f bands and compounds of Pb, Bi or Po weren't tested."}, "notes": ["Masses are in electron masses, at the polar phonons' energy from each band edge, and α is the Fröhlich coupling. The model leaves out short-range forces, which can trap a carrier whatever its α.", "Here k is in the reciprocal vectors of the cell that is given.", "The remaining notes are on the crystal's structure and ground state.", "The gap in r²SCAN+rVV10 is typically 20 to 30% too narrow, by our tests."], "structure": {"cell": {"a": 10.937, "b": 7.058, "c": 9.467, "beta": 120.68}, "sites": [["K", "8f", 0.2066, 0.0541, 0.3345], ["Mo", "4e", 0, 0.5731, 0.25], ["O", "8f", 0.1537, 0.4344, 0.3295], ["S", "8f", 0.0168, 0.24, 0.9475]], "relaxed_in": "r²SCAN+rVV10", "starting_structure": "a calculated one from the Materials Project"}, "values": {"electron_frohlich_coupling": 4.01, "electron_polaron_binding_meV": 128, "electron_polaron_mass_m_e": 5.4, "hole_frohlich_coupling": null, "hole_polaron_binding_meV": null, "hole_polaron_mass_m_e": null, "mean_longitudinal_polar_phonon_meV": 30}, "ground_state": {"method": "r²SCAN+rVV10", "program": "dft", "energy_above_hull_meV_per_atom": 0, "magnetic_order": "none"}, "notes_on_the_results": {"notes": ["ε∞ is 3.50 and ε₀ is 6.21, and 1/ε∞ − 1/ε₀, as a mean over directions, is 0.127. The longitudinal polar modes that screen most lie between 19 and 108 meV. One mean stands for them only roughly.", "Electrons, at a point near k = (0, 0.52, 0): the conductivity mass is 1.3, and α uses ⟨√m⟩² = 1.8. Summed over the polar modes, α is 4.01, and with a mean phonon of 30 meV the length √(ħ/2mω) is 8.3 Å. The polaron is bound by 128 meV, and its mass is 5.4. With the band's anisotropy, the coupling adds to the polaron's mass, to first order, as α = 5.46 would in a round band. By direction and band, the masses run from about 0.68 to 51 or more, so one mass stands for them only roughly.", "Holes, at the zone-boundary point k = (1, 0, 0): the conductivity mass is 1.9, and α uses ⟨√m⟩² = 2.6. Summed over the polar modes, α is 4.83, and with a mean phonon of 30 meV the length √(ħ/2mω) is 6.9 Å. The polaron is bound by 157 meV, and its mass is 14. With the band's anisotropy, the coupling adds to the polaron's mass, to first order, as α = 6.68 would in a round band. By direction and band, the masses run from about 1.2 to 110 or more, so one mass stands for them only roughly. The polaron's mass is unsure, since at so strong a coupling it rises steeply with any error in α, and the carrier may trap itself. Many carriers would lie further from the edge than the band was followed, so the conductivity mass and the polaron's mass are rough. None of these numbers for the holes counts as a value, since in r²SCAN+rVV10 another valley at Γ, or a flat stretch of the band, lies within 0.05 eV of their edge, and the model leaves that out.", "Each band within 0.12 eV of an edge is calculated out to 0.4 Å⁻¹ from it, and interpolated smoothly between the calculated directions. The conductivity mass is from the carriers' mean squared speed in those bands, by Boltzmann's weights. Their kT is set to two fifths of the phonons' energy, so that a parabolic band's current would be carried at that energy.", "For the coupling and the range of masses, a band is taken as a parabola in each direction, which understates α and the polaron's mass where it flattens further out. Where it doesn't reach the phonons' energy, the parabola is fitted where it comes nearest to that, and is rough. In the coupling, a split-off band counts by its Boltzmann factor at 300 K, or is left out if it's over 0.04 eV away and flat in some direction. A polaron's mass is the conductivity mass times the factor that Feynman's whole solution gives for the ellipsoid that best fits its band."]}, "run_times": {"this_property": ["r²SCAN+rVV10 finite-difference Γ-point phonons with their ground state (14 atoms, 48 k-points): 1.8 min on 16 vCPUs (Intel Xeon).", "r²SCAN DFPT permittivity and Born charges with their ground state (14 atoms, 48 k-points, further k-points of its own for the field's response): 15 s on 16 vCPUs (AMD EPYC).", "r²SCAN+rVV10 single point with band energies, 2 runs (14 atoms, 45 k-points): 17 s (bands at 197 k-points) and 19 s (bands at 105 k-points) on 16 vCPUs (Intel Xeon).", "r²SCAN+rVV10 single point with band energies, 3 runs (14 atoms, 45 k-points): from 13 s (bands at 1 k-point) to 15 s (bands at 6 k-points) on 4 vCPUs (Intel Xeon), summing to 42 s.", "r²SCAN+rVV10 single point with band energies (14 atoms, 45 k-points, bands at 197 k-points): 2.1 min on 4 vCPUs (Intel Xeon).", "Together these used 54 vCPU-minutes."]}}